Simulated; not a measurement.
{"formula": "NaCd2AlS4", "space_group": "I-42m", "property": "relaxed structure and formation energy", "method": {"name": "r²SCAN", "program": "dft", "known_error": "On compounds other than oxides and halides in our tests, it missed measured formation enthalpies by 0.06 eV per atom and volumes by 1.6% on average. Its competing phases and elements may have used any of our builds. Put on one zero, their energies agreed within 0.13 meV per atom in nine of ten, but about one magnetic run in fifty ended in another state."}, "notes": ["A learned potential took the relaxation's first steps, and DFT finished it. No distortion of lower symmetry was looked for, except any that an order of spins or orbitals brings, so the crystal may be unstable against one.", "The hull is built from a list of measured and predicted phases of these elements, in the same method. Most of those were relaxed by a learned potential and then loosely by DFT, which in a few left the potential's cell as it was.", "The formation energy is relative to bcc Na, hcp Cd, fcc Al and orthorhombic S₈.", "Our list of phases has no other structure of this formula, so none was compared.", "The gap in r²SCAN is typically 20 to 30% too narrow, by our tests."], "values": {"formation_energy_eV_per_atom": -1.106, "energy_above_hull_meV_per_atom": 9, "cohesive_energy_eV_per_atom": 3.43, "band_gap_eV": 2.48, "gap_is_direct": false, "least_direct_gap_eV": 2.56, "density_g_per_cm3": 3.48, "volume_Å3_per_atom": 24.02, "magnetic_order": "none", "dimensions_of_bonding": 3, "is_polar": false, "nearest_neighbours_Å": {"Al–S": 2.25, "Cd–S": 2.55, "Na–S": 2.72}, "neighbours": {"Na": "4 S at 2.72 Å [NaS₄ tetrahedron, angles 102 to 125°]", "Cd": "4 S at 2.55 Å [CdS₄ tetrahedron, angles 106 to 116°]", "Al": "4 S at 2.25 Å [AlS₄ tetrahedron]", "S": "1 Al at 2.25 Å, 2 Cd at 2.55 Å and 1 Na at 2.72 Å"}, "lowest_mixture_of_other_formulas": [{"formula": "CdS", "space_group": "P6_3mc", "share_of_atoms": 0.5, "formation_energy_eV_per_atom": -0.81, "structure_is_from": "the Materials Project"}, {"formula": "NaAlS2", "space_group": "I-42d", "share_of_atoms": 0.5, "formation_energy_eV_per_atom": -1.421, "structure_is_from": "OQMD"}], "energy_above_that_mixture_meV_per_atom": 9}, "structure": {"cell": {"a": 6.074, "c": 10.417}, "sites": [["Na", "2a", 0, 0, 0], ["Cd", "4d", 0, 0.5, 0.25], ["Al", "2b", 0, 0, 0.5], ["S", "8i", 0.2185, 0.2185, 0.3803]], "relaxed_in": "r²SCAN", "before_relaxation": {"source": "a calculated one from the Alexandria database", "space_group": "I-42m", "cell": {"a": 6.098, "c": 10.584}, "sites": [["Na", "2a", 0, 0, 0], ["Cd", "4d", 0, 0.5, 0.25], ["Al", "2b", 0, 0, 0.5], ["S", "8i", 0.2186, 0.2186, 0.381]]}}, "notes_on_the_results": {"notes": ["Through its 4 S, Na shares corners with 8 Cd and 4 Al. Through its 4 S, Cd shares corners with 4 Na, 4 Cd (Cd–S–Cd 114°) and 4 Al. Through its 4 S, Al shares corners with 4 Na and 8 Cd.", "No moments survive from a start with parallel spins.", "The band gap is indirect, from the zone-boundary point k = (0.5, 0.5, 0) to Γ. The least direct gap lies at Γ. Here k is in the reciprocal axes of the conventional cell."]}, "run_times": {"relaxation_and_ground_state": ["The learned potential PET-MAD, first guess at the structure, which DFT may not use (8 atoms): 17 s on 4 vCPUs (AMD EPYC).", "r²SCAN single point, 2 runs (8 atoms): 13 s (200 k-points) and 15 s (75 k-points, spin-polarised) on 4 vCPUs (Intel Xeon).", "r²SCAN relaxation (8 atoms, 75 k-points, 5 steps): 15 s on 4 vCPUs (Intel Xeon).", "r²SCAN single point with band energies, 2 runs (8 atoms, 75 k-points): 14 s (bands at 7 k-points) and 15 s (bands at 35 k-points) on 4 vCPUs (Intel Xeon).", "Together these used 5.9 vCPU-minutes."]}}